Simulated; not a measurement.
{"pair": "Ca–Au", "atomic_numbers": [20, 79], "series": ["Short-range repulsion between Ca and another atom", "Short-range repulsion between Au and another atom"], "about": "The energy of two neutral atoms as they're pushed together, over that of the separate atoms in the same method. It sets how an ion scatters and slows in plasma etching, sputtering and implantation. Each value is that of the lowest electronic state found with the nuclei at rest. A real collision can be too fast to stay in that state, and can eject electrons, and in a solid the neighbours change the last few eV.", "method": "All-electron calculations in PySCF, spin-unrestricted, with scalar relativity (spin-free X2C), Gaussian nuclei, density fitting and no spin–orbit coupling. The basis is Dyall's uncontracted all-electron triple-zeta one, to which we added even-tempered diffuse functions, and d and f functions in its gaps. It has no counterpoise correction. Of the functionals, r²SCAN is the main one, and only ωB97M-V has a term for dispersion.", "search": "At each distance r²SCAN searched the spins and the numbers of filled σ, π, δ and φ orbitals, in the like double-zeta basis, with real orbitals and the symmetry C2v. It moved one electron at a time, tried the neighbouring distances' configurations and orbitals, and tried opposite spins on the two atoms. The other methods ranked up to twelve of its configurations within 2 eV of its lowest, in that basis. Its own lowest few and each of theirs were then run in the triple-zeta basis, where each method gives its lowest. They all start from r²SCAN's orbitals, so they can miss a state that it puts higher or lacks, as where Hartree–Fock would part the two spins further, or slide into another of the same symmetry. No solution's stability was tested, so one may be a saddle point, and too high. For each free atom, up to eight within 2 eV were run in every method. A d-block atom was also run from every high-spin filling of its s and d orbitals, and of their hybrids. Under about 100 eV, Hartree–Fock then made a like search of its own for the pair, and gives the lower of its two results. MP2 and CCSD(T) weren't run on that search's states.", "correlated_methods": "CCSD(T) is unrestricted MP2 in the triple-zeta basis, plus the difference between CCSD(T) and MP2 in the double-zeta one, without its highest empty orbitals. For the pair it's the lowest over the configurations that are lowest in r²SCAN, ωB97M-V or MP2. A run with an amplitude over 0.6 has broken down, and isn't counted, for the pair or for an atom. CCSD(T) also needs the same Hartree–Fock determinant in both bases. So under 100 eV it isn't given where a jump in the difference between their MP2 correlation energies suggests otherwise, as at about 0.2% of points. MP2 and CCSD(T) correlate the outer 19 of the 99 electrons, and are given only at distances where a gap still lies between those and the rest. In MP2 tests of four heavy pairs that freeze shallow shells, that raised the repulsion by up to 4% at 20 to 110 eV, and by up to 16% at a few eV.", "formulas": "ZBL, Kr–C and Molière aren't calculations of this pair. They're the general screened Coulomb formulas that simulators of sputtering and implantation use, with the last two on Firsov's screening length, as in SDTrimSP's manual (Mutzke et al., report IPP 2019-02).", "numerical_checks": "A sample of 89 pairs was searched again, about twice as widely. Atoms with open d shells are the hardest to search, and there is one such atom in 39 of those pairs, and two in 14. Of the sample's 1845 distances, the second search was over 0.05 eV lower at 5 (at worst by 0.08 eV, for Mg–La at 2.2 Å, or 4% of its energy of 2.11 eV), and the first at 4 (at worst by 0.12 eV, for Br–Zr at 2 Å, or 7.1% of its energy of -1.67 eV). At 24 test geometries of 12 pairs, a much finer grid, exact integrals on the same density, and dropping fewer nearly dependent functions each moved r²SCAN's repulsion by at most 0.004 eV, and at most 0.7%.", "lab_check": "This sort of pair hasn't been checked against measurements, which we have only for pairs of noble gases. Pairs of noble gases missed our check against 26 curves of 14 pairs, which were fitted to the scattering of fast beams between 1954 and 1974, and mostly come from one review (Leonas, Sov. Phys. Usp. 15, 266 (1973)). At the middles of those curves, from 0.4 to 78 eV, r²SCAN's closest approach is off by a mean 5.4% (the mark was 5%, the signed mean is +3.7% and the worst 13%), CCSD(T)'s by 5.4% and the ZBL formula's by 9.7%. In its changes between pairs, of a mean 0.61 Å, r²SCAN is off by 21% (the mark was a third), with the right sign in 219 of the 222 over 0.1 Å.", "free_atoms_in_r²SCAN": {"Ca": {"spin": 0, "highest_filled_level_eV": -3.83}, "Au": {"spin": 1, "highest_filled_level_eV": -6.33}}, "energies_eV": [{"distance_Å": 0.3, "r²SCAN": 9004.4, "LDA": 8985.3, "PBE0": 9000.5, "ωB97M-V": 9004.9, "Hartree–Fock": 9012.8, "ZBL": 9680.7, "Kr–C": 8957.8, "Molière": 9550.6}, {"distance_Å": 0.35, "r²SCAN": 6049.0, "LDA": 6031.8, "PBE0": 6046.1, "ωB97M-V": 6050.1, "Hartree–Fock": 6059.2, "ZBL": 6486.3, "Kr–C": 5976.5, "Molière": 6671.0}, {"distance_Å": 0.4, "r²SCAN": 4170.1, "LDA": 4155.9, "PBE0": 4168.1, "ωB97M-V": 4171.3, "Hartree–Fock": 4179.5, "ZBL": 4498.1, "Kr–C": 4118.1, "Molière": 4804.2}, {"distance_Å": 0.45, "r²SCAN": 2944.6, "LDA": 2932.9, "PBE0": 2943.6, "ωB97M-V": 2946.3, "Hartree–Fock": 2952.9, "ZBL": 3206.4, "Kr–C": 2912.4, "Molière": 3535.7}, {"distance_Å": 0.5, "r²SCAN": 2134.9, "LDA": 2125.1, "PBE0": 2134.3, "ωB97M-V": 2136.7, "Hartree–Fock": 2142.1, "ZBL": 2337.4, "Kr–C": 2104.7, "Molière": 2643.9}, {"distance_Å": 0.6, "r²SCAN": 1198.2, "LDA": 1190.8, "PBE0": 1198.0, "ωB97M-V": 1200.0, "Hartree–Fock": 1204.9, "ZBL": 1308.8, "Kr–C": 1157.6, "Molière": 1529.2}, {"distance_Å": 0.7, "r²SCAN": 694.7, "LDA": 688.5, "PBE0": 694.5, "ωB97M-V": 696.0, "Hartree–Fock": 701.0, "ZBL": 772.3, "Kr–C": 671.3, "Molière": 912.6}, {"distance_Å": 0.8, "r²SCAN": 409.6, "LDA": 404.9, "PBE0": 409.7, "ωB97M-V": 410.9, "Hartree–Fock": 415.0, "ZBL": 473.9, "Kr–C": 404.6, "Molière": 556.5}, {"distance_Å": 0.9, "r²SCAN": 249.1, "LDA": 245.5, "PBE0": 249.4, "ωB97M-V": 250.4, "Hartree–Fock": 254.1, "ZBL": 299.8, "Kr–C": 250.9, "Molière": 344.9}, {"distance_Å": 1.0, "r²SCAN": 155.9, "LDA": 153.1, "PBE0": 156.4, "ωB97M-V": 157.3, "Hartree–Fock": 160.9, "ZBL": 194.5, "Kr–C": 158.9, "Molière": 216.4}, {"distance_Å": 1.1, "r²SCAN": 99.43, "LDA": 97.09, "PBE0": 100.0, "ωB97M-V": 100.9, "Hartree–Fock": 104.4, "MP2": 101.1, "CCSD(T)": 102.2, "ZBL": 129.0, "Kr–C": 102.3, "Molière": 137.2}, {"distance_Å": 1.2, "r²SCAN": 63.83, "LDA": 61.83, "PBE0": 64.51, "ωB97M-V": 65.34, "Hartree–Fock": 68.79, "MP2": 65.37, "CCSD(T)": 66.44, "ZBL": 87.27, "Kr–C": 66.64, "Molière": 87.69}, {"distance_Å": 1.3, "r²SCAN": 40.97, "LDA": 39.24, "PBE0": 41.71, "ωB97M-V": 42.51, "Hartree–Fock": 45.82, "MP2": 42.37, "CCSD(T)": 43.43, "ZBL": 60.08, "Kr–C": 43.83, "Molière": 56.44}, {"distance_Å": 1.4, "r²SCAN": 26.17, "LDA": 24.68, "PBE0": 26.99, "ωB97M-V": 27.74, "Hartree–Fock": 30.89, "MP2": 27.45, "CCSD(T)": 28.47, "ZBL": 42.04, "Kr–C": 29.05, "Molière": 36.54}, {"distance_Å": 1.5, "r²SCAN": 16.57, "LDA": 15.28, "PBE0": 17.42, "ωB97M-V": 18.14, "Hartree–Fock": 20.88, "MP2": 17.74, "CCSD(T)": 18.61, "ZBL": 29.85, "Kr–C": 19.37, "Molière": 23.78}, {"distance_Å": 1.6, "r²SCAN": 10.11, "LDA": 8.933, "PBE0": 10.92, "ωB97M-V": 11.65, "Hartree–Fock": 14.14, "MP2": 11.13, "CCSD(T)": 11.92, "ZBL": 21.49, "Kr–C": 12.98, "Molière": 15.55}, {"distance_Å": 1.8, "r²SCAN": 2.813, "LDA": 1.924, "PBE0": 3.625, "ωB97M-V": 4.284, "Hartree–Fock": 6.336, "MP2": 3.675, "CCSD(T)": 4.319, "ZBL": 11.54, "Kr–C": 5.908, "Molière": 6.72}, {"distance_Å": 2.0, "r²SCAN": -0.579, "LDA": -1.244, "PBE0": 0.186, "ωB97M-V": 0.772, "Hartree–Fock": 2.429, "MP2": 0.124, "CCSD(T)": 0.651, "ZBL": 6.441, "Kr–C": 2.724, "Molière": 2.941}, {"distance_Å": 2.2, "r²SCAN": -2.155, "LDA": -2.644, "PBE0": -1.449, "ωB97M-V": -0.935, "Hartree–Fock": 0.402, "MP2": -1.584, "CCSD(T)": -1.145, "ZBL": 3.709, "Kr–C": 1.269, "Molière": 1.3}], "closest_approach": {"about": "The turning point of a head-on collision with that energy in the centre-of-mass frame, by interpolating each method's energies.", "values": [{"energy_eV": 1, "distance_Å": {"r²SCAN": 1.888, "LDA": 1.844, "PBE0": 1.937, "ωB97M-V": 1.982, "Hartree–Fock": 2.112, "MP2": 1.935, "CCSD(T)": 1.974, "ZBL": 2.709, "Kr–C": 2.263, "Molière": 2.265}, "formulas'_errors_in_%_of_r²SCAN's_distance": {"ZBL": 43.5, "Kr–C": 19.9, "Molière": 20.0}, "of_the_methods_but_Hartree–Fock": {"spread_in_%_of_r²SCAN's_distance": 7.3, "against_ZBL": "all stop the atoms closer together"}}, {"energy_eV": 3, "distance_Å": {"r²SCAN": 1.792, "LDA": 1.756, "PBE0": 1.827, "ωB97M-V": 1.858, "Hartree–Fock": 1.963, "MP2": 1.828, "CCSD(T)": 1.857, "ZBL": 2.279, "Kr–C": 1.975, "Molière": 1.995}, "formulas'_errors_in_%_of_r²SCAN's_distance": {"ZBL": 27.2, "Kr–C": 10.2, "Molière": 11.3}, "of_the_methods_but_Hartree–Fock": {"spread_in_%_of_r²SCAN's_distance": 5.6, "against_ZBL": "all stop the atoms closer together"}}, {"energy_eV": 10, "distance_Å": {"r²SCAN": 1.602, "LDA": 1.58, "PBE0": 1.618, "ωB97M-V": 1.633, "Hartree–Fock": 1.688, "MP2": 1.622, "CCSD(T)": 1.638, "ZBL": 1.848, "Kr–C": 1.666, "Molière": 1.705}, "formulas'_errors_in_%_of_r²SCAN's_distance": {"ZBL": 15.3, "Kr–C": 4.0, "Molière": 6.4}, "of_the_methods_but_Hartree–Fock": {"spread_in_%_of_r²SCAN's_distance": 3.6, "against_ZBL": "all stop the atoms closer together"}}, {"energy_eV": 30, "distance_Å": {"r²SCAN": 1.37, "LDA": 1.358, "PBE0": 1.376, "ωB97M-V": 1.382, "Hartree–Fock": 1.407, "MP2": 1.38, "CCSD(T)": 1.388, "ZBL": 1.499, "Kr–C": 1.392, "Molière": 1.446}, "formulas'_errors_in_%_of_r²SCAN's_distance": {"ZBL": 9.4, "Kr–C": 1.6, "Molière": 5.6}, "of_the_methods_but_Hartree–Fock": {"spread_in_%_of_r²SCAN's_distance": 2.1, "against_ZBL": "all stop the atoms closer together"}}, {"energy_eV": 100, "distance_Å": {"r²SCAN": 1.099, "LDA": 1.093, "PBE0": 1.1, "ωB97M-V": 1.102, "Hartree–Fock": 1.11, "MP2": 1.102, "CCSD(T)": 1.105, "ZBL": 1.165, "Kr–C": 1.105, "Molière": 1.17}, "formulas'_errors_in_%_of_r²SCAN's_distance": {"ZBL": 6.0, "Kr–C": 0.6, "Molière": 6.5}, "of_the_methods_but_Hartree–Fock": {"spread_in_%_of_r²SCAN's_distance": 1.0, "against_ZBL": "all stop the atoms closer together"}}, {"energy_eV": 300, "distance_Å": {"r²SCAN": 0.862, "LDA": 0.859, "PBE0": 0.862, "ωB97M-V": 0.863, "Hartree–Fock": 0.865, "ZBL": 0.9, "Kr–C": 0.862, "Molière": 0.93}, "formulas'_errors_in_%_of_r²SCAN's_distance": {"ZBL": 4.4, "Kr–C": 0.0, "Molière": 7.9}, "of_the_methods_but_Hartree–Fock": {"spread_in_%_of_r²SCAN's_distance": 0.4, "against_ZBL": "all stop the atoms closer together"}}, {"energy_eV": 1000, "distance_Å": {"r²SCAN": 0.633, "LDA": 0.631, "PBE0": 0.633, "ωB97M-V": 0.633, "Hartree–Fock": 0.634, "ZBL": 0.65, "Kr–C": 0.626, "Molière": 0.682}, "formulas'_errors_in_%_of_r²SCAN's_distance": {"ZBL": 2.7, "Kr–C": -1.1, "Molière": 7.8}, "of_the_methods_but_Hartree–Fock": {"spread_in_%_of_r²SCAN's_distance": 0.2, "against_ZBL": "all stop the atoms closer together"}}, {"energy_eV": 3000, "distance_Å": {"r²SCAN": 0.4472, "LDA": 0.4466, "PBE0": 0.4472, "ωB97M-V": 0.4473, "Hartree–Fock": 0.4476, "ZBL": 0.4603, "Kr–C": 0.4456, "Molière": 0.478}, "formulas'_errors_in_%_of_r²SCAN's_distance": {"ZBL": 2.9, "Kr–C": -0.4, "Molière": 6.9}, "of_the_methods_but_Hartree–Fock": {"spread_in_%_of_r²SCAN's_distance": 0.1, "against_ZBL": "all stop the atoms closer together"}}]}, "momentum_transfer_cross_section": {"about": "The classical scattering integral of 1 − cos θ over the impact area, at that energy in the centre-of-mass frame, by our own quadrature. A calculated curve counts only where it's positive, so the pair's attraction is left out. The nuclear stopping is the energy that the moving atom loses to one at rest, integrated over the impact area, and so is that area times half its loss in a head-on collision. It's for the elements' mean masses, and leaves out electronic stopping.", "values": [{"energy_eV": 100, "area_Å²": {"r²SCAN": 4.39, "LDA": 4.34, "PBE0": 4.4, "ωB97M-V": 4.42, "Hartree–Fock": 4.5, "MP2": 4.42, "CCSD(T)": 4.45, "ZBL": 4.96, "Kr–C": 4.42, "Molière": 4.89}, "formulas'_errors_in_%_of_r²SCAN's_area": {"ZBL": 12.9, "Kr–C": 0.8, "Molière": 11.4}, "nuclear_stopping": {"Ca on Au": {"energy_in_the_laboratory_eV": 120, "eV_Å²": {"r²SCAN": 148.0, "ZBL": 168.0}}, "Au on Ca": {"energy_in_the_laboratory_eV": 591, "eV_Å²": {"r²SCAN": 729.0, "ZBL": 824.0}}}}, {"energy_eV": 300, "area_Å²": {"r²SCAN": 2.77, "LDA": 2.75, "PBE0": 2.77, "ωB97M-V": 2.77, "Hartree–Fock": 2.79, "ZBL": 3.03, "Kr–C": 2.77, "Molière": 3.18}, "formulas'_errors_in_%_of_r²SCAN's_area": {"ZBL": 9.5, "Kr–C": 0.2, "Molière": 14.9}, "nuclear_stopping": {"Ca on Au": {"energy_in_the_laboratory_eV": 361, "eV_Å²": {"r²SCAN": 281.0, "ZBL": 307.0}}, "Au on Ca": {"energy_in_the_laboratory_eV": 1774, "eV_Å²": {"r²SCAN": 1380.0, "ZBL": 1510.0}}}}, {"energy_eV": 1000, "area_Å²": {"r²SCAN": 1.54, "LDA": 1.54, "PBE0": 1.54, "ωB97M-V": 1.54, "Hartree–Fock": 1.55, "ZBL": 1.64, "Kr–C": 1.52, "Molière": 1.8}, "formulas'_errors_in_%_of_r²SCAN's_area": {"ZBL": 6.3, "Kr–C": -1.6, "Molière": 16.4}, "nuclear_stopping": {"Ca on Au": {"energy_in_the_laboratory_eV": 1203, "eV_Å²": {"r²SCAN": 522.0, "ZBL": 554.0}}, "Au on Ca": {"energy_in_the_laboratory_eV": 5915, "eV_Å²": {"r²SCAN": 2560.0, "ZBL": 2720.0}}}}, {"energy_eV": 3000, "area_Å²": {"r²SCAN": 0.812, "LDA": 0.81, "PBE0": 0.812, "ωB97M-V": 0.812, "Hartree–Fock": 0.813, "ZBL": 0.857, "Kr–C": 0.801, "Molière": 0.941}, "formulas'_errors_in_%_of_r²SCAN's_area": {"ZBL": 5.6, "Kr–C": -1.4, "Molière": 15.9}, "nuclear_stopping": {"Ca on Au": {"energy_in_the_laboratory_eV": 3610, "eV_Å²": {"r²SCAN": 824.0, "ZBL": 870.0}}, "Au on Ca": {"energy_in_the_laboratory_eV": 17744, "eV_Å²": {"r²SCAN": 4050.0, "ZBL": 4270.0}}}}]}, "electronic_states": {"about": "In r²SCAN. The screening is the energy as a share of the bare nuclei's repulsion. The spin is the excess of electrons with one spin over those with the other, or 2S. Where S² is well over S(S + 1), the determinant mixes several spin states, and its spin needn't be the true ground state's. Other methods' spins are given where their lowest configuration's differs. A dipole is positive if the second atom's end is. The next configuration's energy is over the lowest's, and is given only where one that was run lies within 1 eV. It has to differ in its numbers of σ, π, δ or φ electrons, or of doubly filled orbitals.", "values": [{"distance_Å": 0.3, "screening": 0.119, "electrons": "36 σ, 40 π, 19 δ, 4 φ", "spin": 1, "S²": 0.75, "highest_filled_level_eV": -4.97, "dipole_D": 3.02, "next_configuration_eV": 0.41, "starts_tried": 19}, {"distance_Å": 0.35, "screening": 0.0931, "electrons": "35 σ, 40 π, 20 δ, 4 φ", "spin": 1, "S²": 0.75, "highest_filled_level_eV": -3.41, "dipole_D": 0.47, "next_configuration_eV": 0.16, "starts_tried": 18}, {"distance_Å": 0.4, "screening": 0.0733, "electrons": "36 σ, 40 π, 19 δ, 4 φ", "spin": 1, "S²": 0.75, "highest_filled_level_eV": -4.36, "dipole_D": 1.76, "next_configuration_eV": 0.69, "starts_tried": 16}, {"distance_Å": 0.45, "screening": 0.0582, "electrons": "36 σ, 40 π, 19 δ, 4 φ", "spin": 1, "S²": 0.76, "highest_filled_level_eV": -1.68, "dipole_D": -1.13, "spin_in_other_methods": {"PBE0": 3, "Hartree–Fock": 3}, "next_configuration_eV": 0.06, "starts_tried": 21}, {"distance_Å": 0.5, "screening": 0.0469, "electrons": "36 σ, 41 π, 18 δ, 4 φ", "spin": 3, "S²": 3.76, "highest_filled_level_eV": -2.27, "dipole_D": -1.73, "next_configuration_eV": 0.26, "starts_tried": 24}, {"distance_Å": 0.6, "screening": 0.0316, "electrons": "37 σ, 42 π, 16 δ, 4 φ", "spin": 3, "S²": 3.75, "highest_filled_level_eV": -3.36, "dipole_D": -4.46, "next_configuration_eV": 0.29, "starts_tried": 18}, {"distance_Å": 0.7, "screening": 0.0214, "electrons": "38 σ, 41 π, 16 δ, 4 φ", "spin": 1, "S²": 0.76, "highest_filled_level_eV": -2.83, "dipole_D": -2.92, "starts_tried": 15}, {"distance_Å": 0.8, "screening": 0.0144, "electrons": "38 σ, 41 π, 16 δ, 4 φ", "spin": 1, "S²": 0.76, "highest_filled_level_eV": -2.66, "dipole_D": -2.28, "starts_tried": 11}, {"distance_Å": 0.9, "screening": 0.00985, "electrons": "38 σ, 41 π, 16 δ, 4 φ", "spin": 1, "S²": 0.76, "highest_filled_level_eV": -2.72, "dipole_D": -2.64, "starts_tried": 11}, {"distance_Å": 1.0, "screening": 0.00685, "electrons": "38 σ, 41 π, 16 δ, 4 φ", "spin": 1, "S²": 0.76, "highest_filled_level_eV": -2.82, "dipole_D": -3.4, "starts_tried": 13}, {"distance_Å": 1.1, "screening": 0.00481, "electrons": "38 σ, 41 π, 16 δ, 4 φ", "spin": 1, "S²": 0.76, "highest_filled_level_eV": -2.85, "dipole_D": -4.27, "starts_tried": 13}, {"distance_Å": 1.2, "screening": 0.00337, "electrons": "38 σ, 41 π, 16 δ, 4 φ", "spin": 1, "S²": 0.76, "highest_filled_level_eV": -2.82, "dipole_D": -5.03, "next_configuration_eV": 0.94, "starts_tried": 14}, {"distance_Å": 1.3, "screening": 0.00234, "electrons": "38 σ, 41 π, 16 δ, 4 φ", "spin": 1, "S²": 0.76, "highest_filled_level_eV": -2.73, "dipole_D": -5.56, "next_configuration_eV": 0.65, "starts_tried": 14}, {"distance_Å": 1.4, "screening": 0.00161, "electrons": "38 σ, 41 π, 16 δ, 4 φ", "spin": 1, "S²": 0.76, "highest_filled_level_eV": -2.62, "dipole_D": -5.88, "next_configuration_eV": 0.35, "starts_tried": 14}, {"distance_Å": 1.5, "screening": 0.00109, "electrons": "38 σ, 41 π, 16 δ, 4 φ", "spin": 1, "S²": 0.76, "highest_filled_level_eV": -2.5, "dipole_D": -6.07, "next_configuration_eV": 0.07, "starts_tried": 14}, {"distance_Å": 1.6, "screening": 0.000711, "electrons": "39 σ, 40 π, 16 δ, 4 φ", "spin": 1, "S²": 0.75, "highest_filled_level_eV": -2.86, "dipole_D": 0.27, "next_configuration_eV": 0.19, "starts_tried": 13}, {"distance_Å": 1.8, "screening": 0.000223, "electrons": "39 σ, 40 π, 16 δ, 4 φ", "spin": 1, "S²": 0.75, "highest_filled_level_eV": -2.99, "dipole_D": -0.12, "next_configuration_eV": 0.63, "starts_tried": 8}, {"distance_Å": 2.0, "screening": -5.09e-05, "electrons": "39 σ, 40 π, 16 δ, 4 φ", "spin": 1, "S²": 0.75, "highest_filled_level_eV": -3.14, "dipole_D": -0.56, "starts_tried": 8}, {"distance_Å": 2.2, "screening": -0.000208, "electrons": "39 σ, 40 π, 16 δ, 4 φ", "spin": 1, "S²": 0.75, "highest_filled_level_eV": -3.3, "dipole_D": -1.13, "starts_tried": 8}]}, "convergence_with_the_basis": [{"distance_Å": 0.45, "r²SCAN_eV": {"double_zeta": 2976.9, "triple_zeta": 2944.6, "quadruple_zeta": 2941.2}, "triple_over_quadruple_in_%": 0.1}, {"distance_Å": 0.9, "r²SCAN_eV": {"double_zeta": 257.2, "triple_zeta": 249.1, "quadruple_zeta": 248.0}, "triple_over_quadruple_in_%": 0.4}, {"distance_Å": 1.4, "r²SCAN_eV": {"double_zeta": 27.52, "triple_zeta": 26.17, "quadruple_zeta": 26.0}, "triple_over_quadruple_in_%": 0.7}, {"distance_Å": 1.8, "r²SCAN_eV": {"double_zeta": 3.202, "triple_zeta": 2.813, "quadruple_zeta": 2.779}, "triple_over_quadruple_in_%": 1.2}], "against_VASP": {"about": "How close VASP's PAW files can come. These are other runs than those above: r²SCAN without spin and with Fermi smearing of 0.3 eV, for the pair and its atoms, so that both codes treat spin and occupations alike. The values are free energies. VASP had its PBE-made files, a cubic box of 11 Å and the stated cutoff. Its error is against PySCF with all electrons, and includes those of its frozen cores, its overlapping spheres, its cutoff and its box, and that of PySCF's basis. The box's reached 3.5% in tests with Cs, at 3 eV. VASP's error is given as a percentage only where the all-electron repulsion is over 3 eV. A null is a run that didn't converge or finish, as VASP's may not where its spheres overlap far.", "values": [{"distance_Å": 1.0, "all_electrons_eV": 155.8, "VASP_eV": {"Ca_pv and Au at 400 eV": 75.83, "Ca_sv and Au at 400 eV": 99.0, "Ca_sv_GW and Au_sv_GW at 900 eV": 187.1}, "error_in_%": {"Ca_pv and Au at 400 eV": -51.3, "Ca_sv and Au at 400 eV": -36.5, "Ca_sv_GW and Au_sv_GW at 900 eV": 20.0}}, {"distance_Å": 1.1, "all_electrons_eV": 99.34, "VASP_eV": {"Ca_pv and Au at 400 eV": 47.86, "Ca_sv and Au at 400 eV": 62.6, "Ca_sv_GW and Au_sv_GW at 900 eV": 116.8}, "error_in_%": {"Ca_pv and Au at 400 eV": -51.8, "Ca_sv and Au at 400 eV": -37.0, "Ca_sv_GW and Au_sv_GW at 900 eV": 17.6}}, {"distance_Å": 1.2, "all_electrons_eV": 63.73, "VASP_eV": {"Ca_pv and Au at 400 eV": 31.78, "Ca_sv and Au at 400 eV": 46.31, "Ca_sv_GW and Au_sv_GW at 900 eV": 72.75}, "error_in_%": {"Ca_pv and Au at 400 eV": -50.1, "Ca_sv and Au at 400 eV": -27.3, "Ca_sv_GW and Au_sv_GW at 900 eV": 14.2}}, {"distance_Å": 1.3, "all_electrons_eV": 40.84, "VASP_eV": {"Ca_pv and Au at 400 eV": 22.12, "Ca_sv and Au at 400 eV": 36.06, "Ca_sv_GW and Au_sv_GW at 900 eV": 45.29}, "error_in_%": {"Ca_pv and Au at 400 eV": -45.8, "Ca_sv and Au at 400 eV": -11.7, "Ca_sv_GW and Au_sv_GW at 900 eV": 10.9}}, {"distance_Å": 1.4, "all_electrons_eV": 25.99, "VASP_eV": {"Ca_pv and Au at 400 eV": 15.81, "Ca_sv and Au at 400 eV": 25.81, "Ca_sv_GW and Au_sv_GW at 900 eV": 28.03}, "error_in_%": {"Ca_pv and Au at 400 eV": -39.2, "Ca_sv and Au at 400 eV": -0.7, "Ca_sv_GW and Au_sv_GW at 900 eV": 7.8}}, {"distance_Å": 1.5, "all_electrons_eV": 16.3, "VASP_eV": {"Ca_pv and Au at 400 eV": 11.24, "Ca_sv and Au at 400 eV": 17.2, "Ca_sv_GW and Au_sv_GW at 900 eV": 17.12}, "error_in_%": {"Ca_pv and Au at 400 eV": -31.1, "Ca_sv and Au at 400 eV": 5.5, "Ca_sv_GW and Au_sv_GW at 900 eV": 5.0}}, {"distance_Å": 1.6, "all_electrons_eV": 9.918, "VASP_eV": {"Ca_pv and Au at 400 eV": 7.664, "Ca_sv and Au at 400 eV": 10.82, "Ca_sv_GW and Au_sv_GW at 900 eV": 10.21}, "error_in_%": {"Ca_pv and Au at 400 eV": -22.7, "Ca_sv and Au at 400 eV": 9.1, "Ca_sv_GW and Au_sv_GW at 900 eV": 2.9}}, {"distance_Å": 1.8, "all_electrons_eV": 2.779, "VASP_eV": {"Ca_pv and Au at 400 eV": 2.62, "Ca_sv and Au at 400 eV": 3.219, "Ca_sv_GW and Au_sv_GW at 900 eV": 2.81}}, {"distance_Å": 2.0, "all_electrons_eV": -0.541, "VASP_eV": {"Ca_pv and Au at 400 eV": -0.341, "Ca_sv and Au at 400 eV": -0.35, "Ca_sv_GW and Au_sv_GW at 900 eV": -0.542}}, {"distance_Å": 2.2, "all_electrons_eV": -2.084, "VASP_eV": {"Ca_pv and Au at 400 eV": -1.906, "Ca_sv and Au at 400 eV": -2.0, "Ca_sv_GW and Au_sv_GW at 900 eV": -2.085}}]}, "run_times": ["a free atom's levels in PySCF, in r²SCAN and then Hartree–Fock, to choose its frozen core, 2 runs (1 atoms): 3 to 28 s each on 16 vCPUs (AMD EPYC).", "all-electron runs of a free atom in PySCF: a search of its configurations in r²SCAN, and then LDA, PBE0, ωB97M-V, Hartree–Fock, MP2 and CCSD(T), 2 runs (1 atoms): 25 to 216 s each on 16 vCPUs (AMD EPYC, Intel Xeon).", "all-electron runs of the pair at each distance in PySCF: a search of its configurations in r²SCAN, and then LDA, PBE0, ωB97M-V, Hartree–Fock, MP2 and CCSD(T) (2 atoms): 3,977 s on 32 vCPUs (AMD EPYC).", "a search of the pair's configurations, in all-electron Hartree–Fock in PySCF (2 atoms): 1,251 s on 16 vCPUs (AMD EPYC).", "all-electron runs of a free atom in PySCF, from each high-spin filling of its s and d orbitals: r²SCAN, LDA, PBE0, ωB97M-V, Hartree–Fock, MP2 and CCSD(T) (1 atoms): 109 s on 16 vCPUs (AMD EPYC).", "all-electron r²SCAN single points without spin in PySCF, of the pair and its atoms (2 atoms): 133 s on 16 vCPUs (AMD EPYC)."]}